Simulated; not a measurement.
{"formula": "Bi2FeO6", "space_group": "P4_2/mnm", "property": "surface energy and work function", "of": {"face": "(0 0 1)", "termination": "half a plane of FeO2, with BiO2 at 1.58 Å beneath it as cut"}, "method": {"name": "r²SCAN on a slab", "program": "dft", "known_error": "In our r²SCAN tests on four faces of Fe and Ni, work functions were 0.25 to 1.0 eV too low, and Fe's mean surface energy matched measurement; other magnets' are untested."}, "notes": ["The surface stress is rough: in our test on one face of a metal, it went from 0.8 to 1.9 N/m with the mesh and the thickness.", "The moments are sizes, for each element's outermost atoms, however deep those lie. Each is within a sphere whose radius is about 0.4 of its atom's shortest bond, so a change in that bond at the face changes the value by that alone.", "The cut leaves half of one plane on each side, and a face that ends in a whole plane can have very different values.", "The cut breaks 8.4 Bi–O (2.15 to 2.19 Å) and 8.4 Fe–O (2.02 to 2.09 Å) bonds per nm², for the two new faces together.", "The slab's atoms weren't shaken in DFT, so any distortion that orders the orbitals at the face may have been missed. In our tests with a U on six faces whose ions have a choice of orbitals, shaking lowered two surface energies, by 12 and 23%.", "The slab is bare and stoichiometric. A learned potential (PET-OMat) chose its cut and starting positions, from which r²SCAN relaxed it. A reconstruction may have been missed, and no other thickness was tried.", "The values leave out spin–orbit coupling.", "The remaining notes are on the crystal's structure and ground state.", "Without a U, r²SCAN can turn an insulating oxide or halide with moments into a metal.", "r²SCAN can give a metal moments that are too large, or that the real one lacks, and can choose the wrong order."], "caution": "Some of these results are doubtful; see the notes after them.", "structure": {"cell": {"a": 4.873, "c": 9.885}, "sites": [["Bi", "4e", 0, 0, 0.3337], ["Fe", "2a", 0, 0, 0], ["O", "4f", 0.2933, 0.2933, 0], ["O", "8j", 0.3126, 0.3126, 0.3429]], "relaxed_in": "r²SCAN", "starting_structure": "a guess, made by putting other elements into another crystal's structure, and relaxing or resizing it with learned potentials", "slab": {"atoms": 144, "thickness_A": 19.8, "surface_cell": {"a": 4.88, "b": 19.48, "gamma": 90.0}}}, "values": {"surface_energy_J_per_m2": 0.43, "work_function_eV": 6.27, "tensile_surface_stress_averaged_over_directions_N_per_m": -0.9, "outer_atoms_move_out_from_slab_middle_A": {"Fe": -0.26, "O": {"least": 0.18, "greatest": 0.84}}, "moment_within_spheres_of_topmost_atoms_μB": {"Fe": 0.86}, "their_moment_within_spheres_in_the_crystal_μB": {"Fe": 3.72}}, "ground_state": {"method": "r²SCAN", "program": "dft", "energy_above_hull_meV_per_atom": 78, "magnetic_order": "antiferromagnetic"}, "notes_on_the_results": {"notes": ["Relaxing forms new Fe–O bonds of 1.57 Å in place of severed ones.", "It moves O atoms by up to 1.5 Å, so the values are of a face that has rearranged, and may no longer end as it was cut.", "The slab was started in the crystal's magnetic order, and no other was tried at the face. Some Fe atoms near a face lost over 1.5 μB. That may be real, but the run may also have settled in a higher state, which would make its values false.", "In r²SCAN+U (U = 2.5 eV on Fe) the crystal is a metal. Here it's relaxed and cut without the U, which our slabs keep only for closed shells, or for magnets with a clear gap. The slab's d or f electrons may still have settled in other orbitals than the crystal's, which isn't checked directly.", "Another cut of this face gives 0.82 J/m², as the mean of its two sides.", "The remaining notes are on the crystal's structure and ground state.", "In its magnetic order, a distortion shifts atoms by up to 0.06 Å, which is averaged out in the structure that is given."]}, "run_times": {"this_property": ["The learned potential PET-OMat, first guess at the structure, which DFT may not use (72 atoms): 15 s on 4 vCPUs (AMD EPYC).", "The learned potential PET-OMat, screening and relaxations of candidate slabs, 4 runs: from 14 s (at most 96 atoms) to 2.6 min (at most 153 atoms, 1 face) on 16 vCPUs, summing to 6.7 min.", "r²SCAN relaxation in a fixed cell, 4 runs (spin-polarised, cell with vacuum): from 6.1 min (72 atoms, 32 k-points, 9 steps) to 30 min (144 atoms, 16 k-points, 23 steps) on 16 vCPUs (AMD EPYC), summing to 50 min.", "r²SCAN relaxation in a fixed cell (144 atoms, 16 k-points, spin-polarised, cell with vacuum, 17 steps): 28 min on 32 vCPUs (AMD EPYC).", "r²SCAN single point, 7 runs (spin-polarised): from 3.8 min (72 atoms, 60 k-points, cell with vacuum) to 12 min (144 atoms, 36 k-points, cell with vacuum) on 16 vCPUs, summing to 44 min.", "r²SCAN single point (144 atoms, 36 k-points, spin-polarised, cell with vacuum): 8.4 min on 32 vCPUs (AMD EPYC).", "r²SCAN single point with band energies (72 atoms, 48 k-points, bands at 18 k-points, spin-polarised, cell with vacuum): 7.2 min on 16 vCPUs (AMD EPYC).", "Together these used 48 vCPU-hours.", "These runs were for 5 cuts of its faces together."]}}